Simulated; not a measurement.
{"formula": "TiB", "space_group": "Pnma", "property": "optical response and colour of a metal", "method": {"name": "r²SCAN", "program": "dft", "known_error": "In our tests on 21 metals, its reflectance near 633 nm missed the measured one by 4 percentage points in the median, but by 19 to 28 in copper, TiN and AuAl₂, and in an earlier test by 38 in VN."}, "notes": ["The spectrum is that of independent particles, without local fields or spin–orbit coupling. The free electrons' damping isn't calculated, but taken as 0.1 eV. The transitions between bands are smeared by 0.1 eV, and their lifetimes, which would smooth peaks and dips, are left out.", "A reflectance is a flat surface's at normal incidence, and the colour is that of its mirror reflection in daylight. They and ε are means over polarisations. The film is free-standing and has that mean ε, and the sunlight is AM1.5G. The sphere is far smaller than the wavelength, and a value for a range is a mean over photon energy.", "The lowest plasmon is taken as the first energy at which ε₁ rises through zero with an ε₂ under 2, or under 5 if that zero is sharp. The strongest peak of energy loss can lie far higher. Over 8 eV ε₁ often grazes zero, so the plasmon can be many eV wide, and another zero could have counted. Its energy hasn't been tested against measurement."], "structure": {"cell": {"a": 6.102, "b": 3.048, "c": 4.558}, "sites": [["Ti", "4c", 0.1776, 0.25, 0.1226], ["B", "4c", 0.03, 0.25, 0.5995]], "relaxed_in": "r²SCAN", "starting_structure": "a measured one from the Crystallography Open Database"}, "values": {"unscreened_plasma_energy_of_free_electrons_eV": 4.47, "least_unscreened_plasma_energy_over_polarisations_eV": 3.35, "polarisation_of_plasmon_and_onset": "along b", "lowest_plasmon_eV": 9.83, "interband_onset_eV": null, "reflectance_percent": {"450 nm": 46, "550 nm": 46, "633 nm": 47, "650 nm": 47}, "permittivity_at_633_nm": {"ε1": 7.0, "ε2": 18}, "interband_ε2": {"0.5 eV": 29, "0.75 eV": 16, "1 eV": 11, "1.25 eV": 12, "1.5 eV": 15, "2 eV": 18, "3 eV": 15, "5 eV": 11}, "colour_CIELAB": {"L*": 74, "a*": 1, "b*": 1, "C*": 1}, "sunlight_absorbed_by_an_opaque_piece_percent": 49, "daylight_through_a_10_nm_film_percent": 26, "width_of_hyperbolic_range_eV": 0.0, "absorption_of_a_small_sphere_in_water_um2_per_um3": {"400 to 700 nm": 13, "700 to 1350 nm": 6.5}, "mean_interband_ε2_from_800_to_2500_nm": 15}, "ground_state": {"method": "r²SCAN", "program": "dft", "energy_above_hull_meV_per_atom": 0, "magnetic_order": "none"}, "notes_on_the_results": {"notes": ["The free electrons' plasma energy is 4.47 eV (3.4 along a, 5.9 along b and 3.7 along c). The plasmon is given for light polarised along b, where the crystal conducts best. That polarisation's ε₁ first rises through zero at 1.37 eV, but with an ε₂ of 9.9 that is too damped to count as a plasmon. The lowest zero that is sharp, or has little loss, is the plasmon at 9.83 eV.", "Up to 8 eV, the mean ε₂ of the transitions between bands has a local peak of 19 at 1.8 eV. For light polarised along b, the ε₂ of the transitions between bands is already over 1 at 0.3 eV, the lowest energy that is looked at, so no onset is given. A clear window, in which it stays under 1 just above the plasmon, is looked for only where the plasmon lies under 5 eV.", "At 633 nm, by axis, ε is 8.0 + 20i along a, 6.1 + 12i along b and 7.0 + 23i along c. Depending on the polarisation, it reflects 49% along a, 40% along b and 52% along c, a contrast of 11 points by the unrounded values.", "Between 0.5 and 5 eV, a small sphere of it in water absorbs with its most prominent peak at 1.26 eV, where its cross-section for each volume is 7.8 μm² per μm³ and ε is −3.7 + 8.9i for the polarisation that absorbs most. By 5 eV that cross-section has risen further, to 39. The sphere's plasmon needs ε₁ near −3.5 and a small ε₂.", "From 5.12 eV to 5.81 eV, ε₁ is negative for one polarisation and positive for another, and that is the widest of several such stretches. But to count as hyperbolic it has to be larger in size than ε₂ in both, and no such range is 0.05 eV wide. Within that stretch it comes nearest at 5.27 eV, where ε is 0.93 + 11i along a, −1.1 + 12i along b and −0.40 + 9.8i along c."]}, "run_times": {"this_property": ["r²SCAN single point with independent-particle optics (8 atoms, 672 k-points, 49 empty bands): 21 min on 4 vCPUs (Intel Xeon)."]}}